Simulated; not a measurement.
{"formula": "La2AgAu3In4", "space_group": "P-4m2", "property": "relaxed structure and formation energy", "method": {"name": "r²SCAN", "program": "our DFT code", "known_error": "On alloys and other crystals with few anions or none in our tests, it missed measured formation enthalpies by 0.05 eV per atom and volumes by 1.5% on average. Its competing phases and elements may have used any of our builds. Put on one zero, their energies agreed within 0.13 meV per atom in nine of ten, but about one magnetic run in fifty ended in another state."}, "notes": ["A learned potential took the relaxation's first steps, and DFT finished it. No distortion of lower symmetry was looked for, except any that an order of spins or orbitals brings, so the crystal may be unstable against one.", "The values with spin–orbit coupling rest on a further run, with no atom moved. All the others leave it out. In our tests on six compounds, our DFT code and VASP differed by 0.01 eV per atom on average in the coupling's effect on the formation energy.", "The hull is built from a list of measured and predicted phases of these elements, in the same method. Most of those were relaxed by a learned potential and then loosely by DFT, which in a few left the potential's cell as it was.", "In our tests the cohesive energies of 22 transition metals missed by 0.4 eV per atom on average, and a compound carries its elements' errors in proportion.", "The states at the Fermi level are averaged over about 0.1 eV.", "A label such as Au1 counts that element's sites, in the structure's order.", "The formation energy is relative to double hcp La, fcc Ag, fcc Au and tetragonal In.", "Our list of phases has no other structure of this formula, so none was compared."], "structure": {"cell": {"a": 4.587, "c": 11.493}, "sites": [["La", "2g", 0, 0.5, 0.2473], ["Ag", "1a", 0, 0, 0], ["Au", "1b", 0.5, 0.5, 0], ["Au", "2g", 0, 0.5, 0.6378], ["In", "1c", 0.5, 0.5, 0.5], ["In", "1d", 0, 0, 0.5], ["In", "2g", 0, 0.5, 0.8695]], "relaxed_in": "r²SCAN", "before_relaxation": {"source": "a calculated one from the Alexandria database", "space_group": "P-4m2", "cell": {"a": 4.581, "c": 11.751}, "sites": [["La", "2g", 0, 0.5, 0.2483], ["Ag", "1a", 0, 0, 0], ["Au", "1b", 0.5, 0.5, 0], ["Au", "2g", 0, 0.5, 0.6402], ["In", "1c", 0.5, 0.5, 0.5], ["In", "1d", 0, 0, 0.5], ["In", "2g", 0, 0.5, 0.8682]]}}, "values": {"formation_energy_eV_per_atom": -0.624, "energy_above_hull_meV_per_atom": 28, "cohesive_energy_eV_per_atom": 3.68, "band_gap_eV": 0.0, "states_at_fermi_level_per_eV_per_atom": 0.54, "unenhanced_sommerfeld_coefficient_mJ_per_K2_per_mol_of_atoms": 1.28, "density_g_per_cm3": 9.86, "volume_Å3_per_atom": 24.19, "magnetic_order": "none", "formation_energy_with_spin_orbit_eV_per_atom": -0.641, "band_gap_with_spin_orbit_eV": 0.0, "states_at_fermi_level_with_spin_orbit_per_eV_per_atom": 0.53, "dimensions_of_bonding": 3, "is_polar": false, "nearest_neighbours_Å": {"Au–In": 2.66, "Ag–In": 2.74, "La–Au": 3.5}, "neighbours": {"La": "6 Au (4 at 3.50 and 2 at 3.65 Å), 8 In (4 at 3.51 and 4 at 3.70 Å) and 2 Ag at 3.65 Å", "Ag": "4 In at 2.74 Å, 4 Au at 3.24 Å and 4 La at 3.65 Å [distorted cuboctahedron]", "Au1": "4 In at 2.74 Å, 4 Ag at 3.24 Å and 4 La at 3.65 Å [distorted cuboctahedron]", "Au2": "5 In (1 at 2.66 and 4 at 2.79 Å) and 4 La at 3.50 Å", "In1 and In2": "4 Au at 2.79 Å, 4 In at 3.24 Å and 4 La at 3.70 Å [distorted cuboctahedron]", "In3": "3 Au (1 at 2.66 and 2 at 2.74 Å), 2 Ag at 2.74 Å and 4 La at 3.51 Å"}, "lowest_mixture_of_other_formulas": [{"formula": "La2Au3In4", "space_group": "P-62m", "share_of_atoms": 0.9, "formation_energy_eV_per_atom": -0.724, "structure_is_by_analogy": true}, {"formula": "Ag", "share_of_atoms": 0.1}], "energy_above_that_mixture_meV_per_atom": 28}, "notes_on_the_results": {"notes": ["No lower state came from starting with parallel or opposed spins."]}, "run_times": {"relaxation_and_ground_state": ["The learned potential PET-MAD, first guess at the structure, which DFT may not use (10 atoms): 17 s on 4 vCPUs (Intel Xeon).", "Our DFT code, r²SCAN single point, 9 runs: from 12 s (10 atoms, 128 k-points, light settings) to 54 s (20 atoms, 64 k-points, spin-polarised, light settings) on 4 vCPUs (AMD EPYC), summing to 4.3 min.", "Our DFT code, r²SCAN single point, 2 runs (20 atoms, 64 k-points, spin-polarised, light settings): 23 to 24 s each on 16 vCPUs (AMD EPYC).", "Our DFT code, r²SCAN relaxation, 2 runs (10 atoms): 19 s (196 k-points, 6 steps) and 19 s (384 k-points, 5 steps) on 16 vCPUs (AMD EPYC).", "Our DFT code, r²SCAN single point with band energies (10 atoms, 196 k-points, bands at 101 k-points): 14 s on 16 vCPUs (AMD EPYC).", "Our DFT code, r²SCAN single point with density of states (10 atoms, 147 k-points, 1,176-point k-mesh for the density of states): 14 s on 16 vCPUs (AMD EPYC).", "Our DFT code, r²SCAN+SOC single point with density of states (10 atoms, 147 k-points, 1,176-point k-mesh for the density of states): 46 s on 16 vCPUs (AMD EPYC).", "Together these used 61 vCPU-minutes."]}}